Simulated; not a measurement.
{"formula": "Y2TiTe4", "space_group": "C2/m", "property": "relaxed structure and formation energy", "method": {"name": "r²SCAN+rVV10", "program": "dft"}, "notes": ["A learned potential took the relaxation's first steps, and DFT finished it. No distortion of lower symmetry was looked for, except any that an order of spins or orbitals brings, so the crystal may be unstable against one.", "The values with spin–orbit coupling rest on a further run, with no atom moved and the spins started along c. All the others leave it out.", "The hull is built from a list of measured and predicted phases of these elements, in the same method. Most of those were relaxed by a learned potential and then loosely by DFT, which in a few left the potential's cell as it was.", "In our tests the cohesive energies of 22 transition metals missed by 0.4 eV per atom on average, and a compound carries its elements' errors in proportion.", "A label such as Te1 counts that element's sites, in the structure's order.", "The formation energy is relative to hcp Y (ferromagnetic in r²SCAN+rVV10, unlike the real metal; the moments lower that metal by about 40 meV per Y atom), ω-Ti (lower in r²SCAN+rVV10 than its usual form) and trigonal Te.", "Our list of phases has no other structure of this formula, so none was compared.", "Its gap is called direct or indirect in the zone of the magnetic cell, which is twice as large as the crystal's primitive cell and folds its bands.", "Without a U, the gap in r²SCAN+rVV10 of a compound with moments on an open d shell can be several times too narrow.", "r²SCAN+rVV10 can choose the wrong magnetic order, or give one to a crystal that really has none."], "values": {"formation_energy_eV_per_atom": -1.405, "energy_above_hull_meV_per_atom": 36, "cohesive_energy_eV_per_atom": 4.78, "band_gap_eV": 0.36, "gap_is_direct": false, "least_direct_gap_eV": 0.55, "density_g_per_cm3": 5.67, "volume_Å3_per_atom": 30.79, "magnetic_order": "antiferromagnetic", "kind_of_order_is_decided_in_this_method": true, "net_moment_μB_per_formula_unit": 0.0, "formation_energy_with_spin_orbit_eV_per_atom": -1.396, "band_gap_with_spin_orbit_eV": 0.36, "dimensions_of_bonding": 3, "is_polar": false, "nearest_neighbours_Å": {"Ti–Te": 2.87, "Y–Te": 3.03}, "neighbours": {"Y": "6 Te (2 at 3.03, 1 at 3.05 and 3 at 3.11 Å) and 1 Ti at 3.48 Å [YTe₆ octahedron, angles 86 to 94°]", "Ti": "6 Te (2 at 2.87 and 4 at 2.93 Å) and 2 Y at 3.48 Å [TiTe₆ octahedron, angles 87 to 93°]", "Te1": "1 Ti at 2.87 Å and 3 Y (2 at 3.03 and 1 at 3.05 Å)", "Te2": "2 Ti at 2.93 Å and 3 Y at 3.11 Å"}, "lowest_mixture_of_other_formulas": [{"formula": "Y2Te3", "space_group": "Fddd", "share_of_atoms": 0.714, "formation_energy_eV_per_atom": -1.685, "structure_is_from": "the Materials Project"}, {"formula": "Ti5Te4", "space_group": "I4/m", "share_of_atoms": 0.161, "formation_energy_eV_per_atom": -0.797, "structure_is_from": "the Materials Project"}, {"formula": "Ti3Te4", "space_group": "C2/m", "share_of_atoms": 0.125, "formation_energy_eV_per_atom": -0.875, "structure_is_from": "the Materials Project"}], "energy_above_that_mixture_meV_per_atom": 36}, "structure": {"cell": {"a": 15.408, "b": 4.256, "c": 7.493, "beta": 118.7}, "sites": [["Y", "4i", 0.2577, 0, 0.2715], ["Ti", "2a", 0, 0, 0], ["Te", "4i", 0.111, 0, 0.4365], ["Te", "4i", 0.3789, 0, 0.0378]], "relaxed_in": "r²SCAN+rVV10", "before_relaxation": {"source": "a calculated one from the Alexandria database", "space_group": "C2/m", "cell": {"a": 15.456, "b": 4.226, "c": 7.534, "beta": 118.87}, "sites": [["Y", "4i", 0.2568, 0, 0.2718], ["Ti", "2a", 0, 0, 0], ["Te", "4i", 0.1093, 0, 0.4322], ["Te", "4i", 0.3813, 0, 0.0427]]}}, "notes_on_the_results": {"notes": ["Through its 6 Te, Y shares a face with 1 Ti, edges with 6 Y, and corners with 6 Ti. Through its 6 Te, Ti shares faces with 2 Y, edges with 2 Ti, and corners with 12 Y."], "on_the_method": {"known_error": "On compounds with a large volume per atom in our tests, it missed measured formation enthalpies by 0.06 eV per atom and volumes by 1.7% on average. Its competing phases and elements may have used any of our builds. Put on one zero, their energies agreed within 0.13 meV per atom in nine of ten, but about one magnetic run in fifty ended in another state."}}, "run_times": {"relaxation_and_ground_state": ["The learned potential PET-MAD, first guess at the structure, which DFT may not use (7 atoms): 11 s on 4 vCPUs (Intel Xeon).", "r²SCAN+rVV10 single point, 3 runs (7 atoms): from 10 s (96 k-points, light settings) to 15 s (96 k-points, spin-polarised, light settings) on 4 vCPUs (AMD EPYC), summing to 38 s.", "r²SCAN+rVV10 single point, 11 runs (spin-polarised): from 9 s (14 atoms, 48 k-points, light settings) to 60 s (28 atoms, 40 k-points, light settings) on 16 vCPUs (AMD EPYC), summing to 3.0 min.", "r²SCAN+rVV10 relaxation, 2 runs (spin-polarised, 7 steps): 25 s (7 atoms, 200 k-points) and 29 s (14 atoms, 48 k-points) on 16 vCPUs (AMD EPYC).", "r²SCAN+rVV10 single point with band energies, 5 runs (14 atoms, spin-polarised): from 19 s (36 k-points, bands at 14 k-points) to 65 s (100 k-points, bands at 191 k-points) on 16 vCPUs (AMD EPYC), summing to 3.2 min.", "r²SCAN+rVV10+SOC single point with band energies (14 atoms, 36 k-points, bands at 14 k-points): 58 s on 16 vCPUs (AMD EPYC).", "Together these used 2.2 vCPU-hours."]}}